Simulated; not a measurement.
{"formula": "Ag2AlTeSe4", "space_group": "P1", "property": "Bader charges", "method": {"name": "r²SCAN+rVV10, with Bader's analysis of the density", "program": "our DFT code", "known_error": "In our tests on over 100 crystals, our DFT code's and VASP's mean charges of an element differed by 0.01 e in the median, and by about 0.3 e at most, in perchlorates, where our DFT code's match a calculation with all the electrons."}, "notes": ["Sites are numbered by element in the order of the structure's list, and are given only where an element's atoms differ by 0.05 e or more.", "A Bader charge is not an oxidation state: in a salt it's usually smaller, and in an alloy it also counts how the atoms share the space.", "Our own script averages the atoms' charges, and gives any maximum of the density on a bond between two like atoms of a non-metal or metalloid to those atoms.", "Electrons between the atoms, as in an electride, count as an atom's unless the density has a maximum there.", "The values leave out spin–orbit coupling."], "structure": {"cell": {"a": 5.637, "b": 6.299, "c": 6.71, "alpha": 109.04, "beta": 109.44, "gamma": 96.75}, "sites": [["Ag", "1a", 0, 0, 0], ["Ag", "1a", 0.0694, 0.7767, 0.5779], ["Al", "1a", 0.6817, 0.2647, 0.5646], ["Te", "1a", 0.6445, 0.4948, 0.1126], ["Se", "1a", 0.0442, 0.5731, 0.8471], ["Se", "1a", 0.3567, 0.3911, 0.3174], ["Se", "1a", 0.5439, 0.0694, 0.7773], ["Se", "1a", 0.8409, -0.0081, 0.3387]], "relaxed_in": "r²SCAN+rVV10", "starting_structure": "a calculated one from the Alexandria database"}, "values": {"mean_charges_e": {"Ag": 0.34, "Al": 2.2, "Te": 0.56, "Se": -0.86}, "charges_of_unlike_sites_e": {"Se1": -0.92, "Se2": -0.79, "Se3": -0.84, "Se4": -0.89}, "mean_basin_volumes_Å3": {"Ag": 21.4, "Al": 6.3, "Te": 28.8, "Se": 31.9}}, "ground_state": {"method": "r²SCAN+rVV10", "program": "our DFT code", "energy_above_hull_meV_per_atom": 118, "magnetic_order": "none"}, "run_times": {"this_property": ["Our DFT code, r²SCAN+rVV10 single point with Bader charges (8 atoms, 448 k-points): 34 s on 16 vCPUs (AMD EPYC)."]}}